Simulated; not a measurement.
{"material": "amorphous SiO₂/largely crystalline HfO₂ with an oxide layer of 75% Tl and 25% La", "family": "dipole layers between amorphous silica and largely crystalline hafnia", "design": {"dopant": "Tl", "codopant": "La", "share": 25}, "added_cations_1e14_per_cm2": {"La": 1.81, "Tl": 5.44}, "method": "Learned potentials made this structure. NEP89 quenched the two films, and PET-MAD relaxed them, and then, with every mass set to 25 u, melted the middle of the stack at 5000 K, held it at 3200 K for 4.5 ps, cooled it to 1400 K in 9 ps and then to 100 K, and relaxed it. r²SCAN at 500 eV (PAW, Γ point, dipole correction) then relaxed it for up to 12 steps, towards 0.12 eV/Å. Atoms tagged 0 stayed where the potentials put them, and those tagged 2 moved as one body. The undoped stacks' and crystalline oxides' values were calculated beforehand in the DFT code, with the same PAW files. A threshold shift is the vacuum step of a blank, which is the same stack with a layer of HfO₂, less this stack's.", "check_against_measurements": "This method missed its check: for six elements, differences between mean shifts were 0.32 V off, where 0.25 was allowed and predicting no change gives 0.44. That supports a large change's direction, and not its size. The other quantities are unchecked. No measured shift was compared for Tl.", "limits": "There is no silicon channel, gate metal or fixed charge, and the layer was put at the interface by hand. The potentials have no explicit long-range electrostatics. PET-MAD's energies favour large dipoles more than r²SCAN's do, so it probably exaggerates differences between layers. The slab's free faces can set its gap. The melt's height is fixed by an assumed volume for each oxide, which the added thickness mostly repeats.", "note": "This is one small glass. Its step scatters from glass to glass by 0.6 to 1.2 V, depending on the layer, so only the mean of many is a prediction. A state's shares are as the DFT code divides it among the atoms, and another division would give other shares.", "zero_of_the_shifts": "The blank only adds HfO₂ to HfO₂, which should shift nothing, yet its vacuum step lies 0.26 ± 0.05 V from that of the stack with no layer, for an unknown cause. So the zero of these shifts is unsure by about that much, and those from the blank were mostly more negative than the measured ones.", "threshold_shift_of_all_cells_V": {"mean": -1.09, "standard_error": 0.087, "cells": 125, "mean_from_the_stack_with_no_layer": -0.82}, "r2SCAN": {"vacuum_step_hafnia_less_silica_eV": 0.047, "slab_gap_eV": 2.935, "highest_filled_state_shares": {"Si": 0.0, "O": 0.59, "Hf": 0.05, "Tl": 0.35, "La": 0.0}, "lowest_empty_state_shares": {"Si": 0.04, "O": 0.4, "Hf": 0.0, "Tl": 0.56, "La": 0.0}, "threshold_shift_V": -1.979, "largest_force_left_eV_per_angstrom": 0.047, "dopants": {"La": {"effective_coordination_number": 5.32, "oxygen_bond_angstrom": 2.418, "share_of_its_oxygens_on_Si": 0.42, "share_of_its_oxygens_on_Hf": 0.67}, "Tl": {"effective_coordination_number": 4.91, "oxygen_bond_angstrom": 2.747, "share_of_its_oxygens_on_Si": 0.5, "share_of_its_oxygens_on_Hf": 0.53}}, "Si_O_Si_bridges": 45, "oxygens_on_one_Si": 6, "O_O_bonds": 0}, "structure_from_the_learned_potentials": {"cell_angstrom": [10.5, 10.5, 29.0], "elements": "Si O O O O Si Si O O O Si O Si O O Si Si O Si Si O O O O O O O Si O O Si O O O O O O O Si O Si Si O O Si O Si O O O O Si O O O O Si O O O Si O O Si O O Si O O Si Si Si O Hf Hf O O O O O O O O Hf O Hf O O O O O Hf O Hf O Hf O O O O O Hf Hf O O Hf Hf O O O O O Hf Hf O O O O Hf Hf O O O O Hf Hf O O O O Hf Hf O O Hf Hf O Hf Hf O O O Hf O O O Tl Tl O Tl La Tl O Tl La O O Tl", "tags": "00000101101101110010101010110010110000110110010101101101111000011010010022122212111111222121212112212111221211122211112212211211122222211221221111111111111111", "positions_angstrom": [[2.89, 8.423, 5.71], [7.888, 6.806, 6.058], [8.286, 2.009, 7.036], [9.665, 8.575, 5.562], [4.387, 8.602, 5.134], [8.782, 1.688, 12.769], [6.776, 9.222, 8.591], [4.421, 3.788, 9.764], [0.827, 3.875, 12.519], [8.072, 8.752, 7.727], [1.158, 0.603, 11.76], [10.487, 7.417, 9.848], [1.938, 3.24, 6.777], [7.174, 10.347, 9.636], [5.87, 5.651, 10.732], [9.293, 6.31, 9.757], [1.843, 8.073, 8.251], [3.144, 2.26, 6.297], [6.512, 7.14, 10.711], [1.388, 6.0, 6.252], [5.97, 1.91, 10.471], [4.971, 0.527, 5.545], [8.763, 3.181, 12.141], [1.742, 9.541, 5.353], [9.522, 5.382, 11.043], [8.966, 5.626, 8.246], [8.027, 7.157, 10.228], [10.084, 3.95, 11.539], [0.643, 9.047, 7.71], [0.4, 2.81, 6.473], [0.909, 2.389, 9.31], [2.182, 4.626, 6.014], [6.37, 7.789, 12.182], [1.643, 4.018, 15.809], [7.006, 9.18, 5.3], [5.868, 2.868, 5.989], [1.496, 6.551, 7.783], [10.315, 5.756, 5.954], [1.09, 8.087, 10.858], [5.928, 8.053, 9.463], [8.16, 8.385, 6.133], [6.508, 0.48, 10.989], [7.664, 0.73, 12.065], [10.125, 0.452, 6.082], [8.85, 5.644, 6.623], [10.246, 1.093, 12.426], [0.329, 9.528, 6.172], [2.323, 8.203, 9.771], [4.987, 1.571, 8.048], [10.418, 3.377, 10.043], [1.42, 7.18, 12.144], [9.874, 1.693, 7.054], [0.77, 9.581, 11.326], [5.339, 10.07, 11.64], [2.157, 7.042, 5.274], [4.657, 3.808, 12.498], [5.214, 8.827, 12.761], [3.349, 5.72, 11.286], [1.638, 1.447, 10.399], [5.635, 9.435, 7.464], [4.702, 1.822, 6.456], [6.578, 3.609, 8.35], [3.113, 8.473, 7.327], [2.895, 6.615, 12.591], [2.299, 0.822, 12.844], [1.97, 3.516, 8.362], [4.588, 4.668, 11.177], [10.328, 1.296, 8.539], [8.047, 4.34, 6.159], [5.469, 2.692, 9.171], [7.188, 3.207, 6.881], [5.518, 9.542, 5.851], [3.542, 2.231, 22.038], [0.041, 0.761, 23.431], [3.365, 5.468, 16.028], [7.037, 2.231, 22.042], [5.286, 4.718, 23.808], [5.292, 7.16, 23.858], [5.973, 1.218, 19.008], [5.293, 9.968, 23.804], [9.084, 6.058, 19.708], [2.347, 1.406, 15.829], [8.781, 9.132, 20.136], [1.403, 2.29, 17.222], [5.376, 9.387, 14.234], [1.916, 7.521, 18.356], [0.038, 4.759, 21.851], [0.036, 7.482, 22.045], [0.046, 10.01, 21.847], [1.614, 5.93, 19.629], [1.794, 9.965, 23.802], [10.46, 5.25, 16.266], [3.538, 4.76, 21.852], [8.625, 7.568, 18.425], [0.039, 2.234, 22.044], [0.017, 4.606, 19.801], [1.703, 3.465, 20.262], [3.539, 7.48, 22.048], [8.787, 4.718, 23.806], [9.027, 4.272, 15.314], [7.043, 7.478, 22.039], [3.294, 4.585, 19.585], [0.21, 9.897, 19.715], [3.228, 8.802, 17.748], [1.793, 1.907, 23.854], [3.542, 0.761, 23.429], [7.25, 4.799, 19.611], [8.785, 7.163, 23.866], [9.156, 6.689, 16.776], [0.878, 0.949, 18.764], [7.372, 9.152, 17.964], [3.545, 10.005, 21.847], [7.04, 6.012, 23.435], [8.788, 3.348, 22.333], [5.308, 3.997, 19.852], [0.031, 4.07, 17.852], [2.866, 5.747, 13.95], [1.732, 8.747, 20.184], [7.038, 0.763, 23.433], [8.789, 8.598, 22.33], [6.819, 6.518, 18.684], [1.787, 4.715, 23.806], [8.793, 9.971, 23.798], [1.542, 6.583, 16.574], [5.438, 2.785, 17.691], [1.788, 8.596, 22.33], [4.627, 3.902, 16.094], [6.499, 1.764, 16.357], [8.789, 3.526, 20.229], [5.287, 1.912, 23.861], [5.288, 3.351, 22.333], [5.292, 8.596, 22.332], [1.783, 7.157, 23.86], [7.04, 10.008, 21.85], [0.034, 6.011, 23.436], [6.854, 10.1, 19.702], [5.44, 8.881, 20.107], [1.79, 3.349, 22.331], [3.536, 6.01, 23.438], [3.656, 6.002, 18.114], [8.787, 1.911, 23.86], [7.04, 4.756, 21.851], [8.34, 2.641, 16.15], [9.953, 1.688, 16.649], [3.272, 3.096, 18.206], [4.809, 6.72, 15.67], [2.597, 9.581, 14.953], [5.471, 1.321, 14.191], [3.824, 7.97, 12.615], [6.428, 5.254, 14.3], [2.563, 3.018, 13.748], [4.689, 6.029, 8.033], [0.054, 8.513, 18.232], [9.578, 9.926, 15.63], [5.298, 7.939, 17.457], [8.389, 1.666, 14.33], [7.229, 3.746, 17.853], [3.474, 0.388, 19.507]]}, "structure_after_r2SCAN": {"cell_angstrom": [10.5, 10.5, 29.0], "elements": "Si O O O O Si Si O O O Si O Si O O Si Si O Si Si O O O O O O O Si O O Si O O O O O O O Si O Si Si O O Si O Si O O O O Si O O O O Si O O O Si O O Si O O Si O O Si Si Si O Hf Hf O O O O O O O O Hf O Hf O O O O O Hf O Hf O Hf O O O O O Hf Hf O O Hf Hf O O O O O Hf Hf O O O O Hf Hf O O O O Hf Hf O O O O Hf Hf O O Hf Hf O Hf Hf O O O Hf O O O Tl Tl O Tl La Tl O Tl La O O Tl", "tags": "00000101101101110010101010110010110000110110010101101101111000011010010022122212111111222121212112212111221211122211112212211211122222211221221111111111111111", "positions_angstrom": [[2.89, 8.423, 5.71], [7.888, 6.806, 6.058], [8.286, 2.009, 7.036], [9.665, 8.575, 5.562], [4.387, 8.602, 5.134], [8.846, 1.804, 12.646], [6.776, 9.222, 8.591], [4.418, 3.85, 9.679], [0.879, 3.945, 12.382], [8.072, 8.752, 7.727], [1.213, 0.683, 11.687], [10.518, 7.498, 9.792], [1.938, 3.24, 6.777], [7.168, 10.379, 9.601], [5.978, 5.66, 10.624], [9.322, 6.386, 9.72], [1.843, 8.073, 8.251], [3.144, 2.26, 6.297], [6.557, 7.171, 10.688], [1.388, 6.0, 6.252], [5.958, 1.945, 10.46], [4.971, 0.527, 5.545], [8.769, 3.266, 11.971], [1.742, 9.541, 5.353], [9.576, 5.483, 11.005], [8.966, 5.626, 8.246], [8.067, 7.254, 10.188], [10.115, 4.028, 11.44], [0.643, 9.047, 7.71], [0.4, 2.81, 6.473], [0.907, 2.423, 9.273], [2.182, 4.626, 6.014], [6.396, 7.792, 12.161], [1.874, 4.32, 15.544], [7.006, 9.18, 5.3], [5.868, 2.868, 5.989], [1.496, 6.551, 7.783], [10.315, 5.756, 5.954], [1.112, 8.168, 10.818], [5.927, 8.066, 9.454], [8.16, 8.385, 6.133], [6.549, 0.532, 10.968], [7.739, 0.797, 11.999], [10.125, 0.452, 6.082], [8.85, 5.644, 6.623], [10.297, 1.201, 12.296], [0.329, 9.528, 6.172], [2.355, 8.258, 9.749], [4.987, 1.571, 8.048], [10.406, 3.444, 9.94], [1.473, 7.247, 12.081], [9.874, 1.693, 7.054], [0.8, 9.657, 11.282], [5.421, 10.109, 11.648], [2.157, 7.042, 5.274], [4.702, 3.891, 12.364], [5.303, 8.884, 12.774], [3.479, 5.901, 11.135], [1.69, 1.499, 10.32], [5.635, 9.435, 7.464], [4.702, 1.822, 6.456], [6.578, 3.609, 8.35], [3.113, 8.473, 7.327], [2.992, 6.756, 12.461], [2.362, 0.922, 12.745], [1.97, 3.516, 8.362], [4.64, 4.761, 11.06], [10.328, 1.296, 8.539], [8.047, 4.34, 6.159], [5.455, 2.71, 9.158], [7.188, 3.207, 6.881], [5.518, 9.542, 5.851], [3.842, 2.777, 21.611], [0.342, 1.307, 23.004], [3.638, 5.671, 15.804], [7.338, 2.777, 21.615], [5.587, 5.264, 23.381], [5.593, 7.706, 23.432], [6.322, 1.728, 18.766], [5.594, 10.514, 23.377], [9.366, 6.611, 19.292], [2.502, 1.717, 15.635], [9.068, 9.584, 19.702], [1.621, 2.73, 16.994], [5.565, 9.427, 14.242], [2.247, 8.0, 17.911], [0.339, 5.305, 21.424], [0.336, 8.028, 21.618], [0.347, 10.556, 21.42], [1.918, 6.47, 19.224], [2.095, 10.511, 23.375], [10.724, 5.659, 15.833], [3.839, 5.306, 21.425], [8.92, 8.052, 17.954], [0.34, 2.78, 21.618], [0.306, 5.171, 19.391], [1.981, 4.015, 19.835], [3.84, 8.026, 21.621], [9.088, 5.264, 23.379], [9.315, 4.576, 14.952], [7.344, 8.024, 21.612], [3.59, 5.135, 19.225], [0.495, 10.346, 19.314], [3.591, 9.238, 17.236], [2.094, 2.453, 23.427], [3.843, 1.307, 23.002], [7.546, 5.346, 19.196], [9.086, 7.709, 23.439], [9.474, 7.139, 16.32], [1.185, 1.461, 18.558], [7.669, 9.635, 17.483], [3.846, 10.551, 21.42], [7.34, 6.558, 23.008], [9.088, 3.894, 21.906], [5.614, 4.513, 19.456], [0.219, 4.55, 17.471], [3.003, 5.841, 13.76], [2.067, 9.256, 19.738], [7.339, 1.309, 23.006], [9.09, 9.144, 21.903], [7.129, 7.008, 18.156], [2.088, 5.261, 23.38], [9.094, 10.517, 23.372], [1.839, 6.932, 16.218], [5.72, 3.213, 17.448], [2.09, 9.142, 21.903], [4.893, 4.09, 15.692], [6.778, 2.126, 16.168], [9.087, 4.085, 19.808], [5.588, 2.458, 23.434], [5.589, 3.897, 21.906], [5.593, 9.142, 21.905], [2.084, 7.703, 23.433], [7.341, 10.554, 21.423], [0.335, 6.557, 23.009], [7.155, 10.533, 19.276], [5.71, 9.379, 19.695], [2.091, 3.895, 21.904], [3.837, 6.556, 23.011], [3.994, 6.502, 17.73], [9.088, 2.457, 23.433], [7.341, 5.302, 21.424], [8.605, 3.042, 15.944], [10.191, 2.059, 16.453], [3.538, 3.686, 17.822], [5.087, 6.826, 15.212], [2.525, 9.852, 14.819], [5.648, 1.51, 14.17], [3.863, 8.137, 12.561], [6.596, 5.226, 14.015], [2.694, 3.163, 13.606], [4.809, 6.094, 7.951], [0.382, 8.999, 17.778], [9.74, 10.286, 15.35], [5.639, 8.372, 16.729], [8.527, 1.878, 14.208], [7.498, 4.225, 17.474], [3.818, 0.756, 19.025]]}, "run_times": ["melt and quench of 2 cells with the learned potential PET-MAD, 64 runs (158 atoms): 2,806 to 4,915 s each on 4 vCPUs (AMD EPYC, Intel Xeon).", "r²SCAN relaxation, 125 runs (158 atoms): 82 to 870 s each on 16 vCPUs (AMD EPYC, Intel Xeon).", "HSE06 single point, 4 runs (158 atoms): 416 to 994 s each on 16 vCPUs (AMD EPYC, Intel Xeon)."]}